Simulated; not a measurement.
{"formula": "Ba2LaSbO6", "space_group": "R-3", "property": "spin–orbit splittings at the band edges", "method": {"name": "r²SCAN with spin–orbit coupling", "program": "dft", "known_error": "In our tests on 11 semiconductors with no atom heavier than tellurium, r²SCAN's split-off energies were typically 5% under the measured ones (in Carrier and Wei, arXiv:cond-mat/0403409), while its gaps are usually too narrow, and its spin splittings have had only one test against measurement (Sakano et al., arXiv:1205.3005)."}, "notes": ["The bands, and so the gap, were made self-consistent with spin–orbit coupling, with no atom moved.", "The crystal has an inversion, which with time reversal keeps every level twofold, so no band's spins are split.", "Coordinates of k are in the reciprocal axes of the conventional cell.", "The remaining notes are on the crystal's structure and ground state.", "The gap in r²SCAN is typically 20 to 30% too narrow, by our tests."], "structure": {"cell": {"a": 6.14, "c": 14.85}, "sites": [["Ba", "6c", 0, 0, 0.2519], ["La", "3a", 0, 0, 0], ["Sb", "3b", 0, 0, 0.5], ["O", "18f", 0.031, 0.4664, 0.2441]], "relaxed_in": "r²SCAN", "starting_structure": "a calculated one from the Materials Project"}, "values": {"r²SCAN_gap_without_the_coupling_eV": 4.91, "r²SCAN_gap_with_the_coupling_eV": 4.91, "valence_top_at": "zone-boundary point k = (0, 0.5, 1)", "conduction_bottom_at": "zone-boundary point k = (0, 0.5, 1)", "valence_spin_splitting_meV": 0, "valence_spin_splitting_coefficient_α_eV_Å": 0, "conduction_spin_splitting_meV": 0, "conduction_spin_splitting_coefficient_α_eV_Å": 0}, "ground_state": {"method": "r²SCAN", "program": "dft", "energy_above_hull_meV_per_atom": 0, "magnetic_order": "none"}, "notes_on_the_results": {"notes": ["Without the coupling, neither edge is a threefold level that lies clear of the other bands, so no split-off energy is given."]}, "run_times": {"this_property": ["r²SCAN+SOC single point with band energies (10 atoms, 4×4×4 k-mesh, with a search for the band edges): 1.9 min on 16 vCPUs (Intel Xeon)."]}}